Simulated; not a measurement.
{"formula": "La2PdO4", "space_group": "I4/mmm", "property": "surface energy and work function", "of": {"face": "(1 0 1)", "termination": "half a plane of PdO, with O at 0.97 Å beneath it as cut"}, "method": {"name": "r²SCAN on a slab", "program": "dft", "known_error": "In our r²SCAN tests, work functions were 0.2 eV too low on average and up to 0.7 (37 faces of 16 crystals), and five elements' mean surface energies within 21% of measurement; compounds' are untested."}, "notes": ["The surface stress is rough: in our test on one face of a metal, it went from 0.8 to 1.9 N/m with the mesh and the thickness.", "The cut leaves half of one plane on each side, and a face that ends in a whole plane can have very different values.", "The cut breaks 14.9 La–O (2.39 to 2.78 Å) and 3.7 Pd–O (2.03 Å) bonds per nm², for the two new faces together.", "The slab is bare and stoichiometric. A learned potential (PET-OMat) chose its cut and starting positions, from which r²SCAN relaxed it. A reconstruction may have been missed, and no other thickness was tried.", "The remaining notes are on the crystal's structure and ground state.", "A real form can lie above another if it is made at high pressure or temperature. DFT can also misrank two forms, as r²SCAN puts rutile above anatase, and hcp Co above bcc."], "caution": "Some of these results are doubtful; see the notes after them.", "structure": {"cell": {"a": 4.065, "c": 12.587}, "sites": [["La", "4e", 0, 0, 0.3493], ["Pd", "2a", 0, 0, 0], ["O", "4c", 0, 0.5, 0], ["O", "4d", 0, 0.5, 0.25]], "relaxed_in": "r²SCAN", "starting_structure": "a measured one from the Crystallography Open Database", "slab": {"atoms": 56, "thickness_A": 15.5, "surface_cell": {"a": 4.06, "b": 13.23, "gamma": 90.0}}}, "values": {"surface_energy_J_per_m2": 1.02, "work_function_eV": 4.76, "tensile_surface_stress_averaged_over_directions_N_per_m": 0.7, "outer_atoms_move_out_from_slab_middle_A": {"Pd": -0.16, "O": -0.01}}, "ground_state": {"method": "r²SCAN", "program": "dft", "energy_above_hull_meV_per_atom": 43, "magnetic_order": "none"}, "notes_on_the_results": {"notes": ["The final run, on a finer mesh than the relaxation's, leaves forces of up to 0.08 eV/Å, so the moves are rough.", "Another cut of this face gives 1.05 J/m², as the mean of its two sides.", "Another cut of this face gives 1.0 J/m².", "The remaining notes are on the crystal's structure and ground state.", "Another structure of this formula, one from Alexandria in space group Cmce, lies 18 meV per atom below the crystal."]}, "run_times": {"this_property": ["The learned potential PET-OMat, first guess at the structure, which DFT may not use (7 atoms): 10 s on 4 vCPUs (AMD EPYC).", "The learned potential PET-OMat, screening and relaxations of candidate slabs, 3 runs (at most 112 atoms): from 97 s (1 face) to 10 min (12 faces) on 16 vCPUs (AMD EPYC), summing to 14 min.", "r²SCAN relaxation in a fixed cell, 6 runs (cell with vacuum): from 49 s (56 atoms, 27 k-points, 8 steps) to 1.8 min (56 atoms, 30 k-points, 6 steps) on 16 vCPUs (AMD EPYC), summing to 8.2 min.", "r²SCAN single point, 10 runs: from 31 s (14 atoms, 1,190 k-points) to 2.2 min (28 atoms, 112 k-points, cell with vacuum) on 16 vCPUs (AMD EPYC), summing to 13 min.", "r²SCAN single point, 2 runs (7 atoms): 65 s (1,904 k-points) and 85 s (2,254 k-points) on 4 vCPUs (AMD EPYC).", "Together these used 9.6 vCPU-hours.", "These runs were for 6 cuts of its faces together."]}}